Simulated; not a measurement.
{"film": "Ti5Si3", "face": "Ti₅Si₃(0001)", "precursor": "Ti(C6H6)2", "co_reactants": ["SiH3CH3"], "abbreviations": {"C6H6": "benzene, C6H6"}, "about": "A calculated cycle of thermal atomic layer deposition (ALD), in growth on one face of the film itself, so it says nothing of nucleation on another material. Its values are calculated, and use a measurement only where they say so. The precursor and the process may never have been tried, and volatility wasn't calculated. * marks an adsorbed species, (g) a gas and (s) a solid. Formulas show which atoms are joined, and no multiple bonds.", "caveat": "In rev-vdW-DF2's tests of this slab with Cl, CO and an adatom, a finer k-mesh than the energies' moved an energy of adsorption by up to 0.005 eV (0.2%), and more held layers by 0.08 eV (3.8%), where the percentages are of those energies' mean size. The moments lie in the slab's held underside, and the calculated crystal has none. They vary by a few μB a cell with the method and the k-mesh, at little cost in energy. r²SCAN+rVV10 would make the clean slab a stronger magnet, and 10 meV an atom lower than without spin, but that state isn't used.", "series": ["Thermal ALD on Ti₅Si₃(0001) with SiH3CH3, in which the metal's precursor changes", "Thermal ALD on Ti₅Si₃(0001) from Ti(C6H6)2, in which the co-reactant changes", "Thermal ALD from Ti(C6H6)2 and SiH3CH3, in which the film or its face changes"], "conditions": "Ti(C6H6)2 at 10 Pa for 2 s, then SiH3CH3 at 100 Pa for 10 s, each followed by 5 s in vacuum.", "method": {"slab": "The slab was cut from the crystal at rev-vdW-DF2's lattice (a = 7.444, c = 5.105 Å), and is 7.7 Å thick, with its lowest 53% of atoms held and Si and Ti outermost. In rev-vdW-DF2 it had the lowest surface energy of 13 endings of 3 low-index faces that aren't polar, each in its smallest cell, at chemical potentials midway between those of the film's equilibria with its two neighbouring solids. It's a magnet in rev-vdW-DF2, with up to 0.3 μB on an atom, and the learned potentials that proposed its structures take no spin.", "dft": "Plane-wave PAW DFT in our DFT code. Each adsorbed fragment and each step was calculated alone on a slab about 11 to 14 Å wide. Learned potentials proposed poses and paths, and rev-vdW-DF2 gave the structures and the adsorbates' harmonic vibrations. r²SCAN+rVV10, optB88-vdW and RPBE are single points on those. optB88-vdW is close kin to rev-vdW-DF2, so their agreement shows little. RPBE has no dispersion, and can leave a molecule unbound on those structures, which acts as a false barrier to its landing, so its kinetics means little for bulky precursors. r²SCAN+rVV10 would make this slab a magnet, so for states with a moment it ran without spin, and rev-vdW-DF2's change with spin was added. ", "network": "The steps were listed by rule: the loss of each ligand, the scissions of small fragments, chosen transfers of H and of ligands, and the ways to volatile products. A step outside that list may be faster. A metal complex or silane that any of our cycles doses is taken only in the pose in which it lands, even where a step makes it on the face. Some have a form that is lower by 0.2 to about 2 eV, so such a step can be far too slow. A larger ligand breaks down only by the one or two routes that a rough search with the learned potential PET-MAD found easiest, and takes H in one order. That choice matters: for one Ru precursor, adding other cycles' carbon fragments cut the growth 7 to 600 times, and the precursor's own deposition thousands of times.", "rates": "Harmonic transition-state theory, on the adsorbates' own modes less a saddle's lowest, with those under 50 cm⁻¹ raised to that, and ideal gases with their full entropy. There's no tunnelling, and equivalent paths count once. Diffusion and a molecule's landing in its adsorbed state are assumed to have no barrier. An atom joins or leaves a solid, with no barrier, as a bare adatom. On a flat face a lone one usually lies well above the solid, so the last ligand may leave more easily at a real step or island. A metal atom can also do so with one of the face's O, as at a kink, and in a further run with one halogen. Either can give etching, which may or may not be real. Where DFT's layers of a compound film's own elements, or of Al or Zn, gather into islands, atoms also pass straight between those and the solids, which can speed etching as well as growth, though a step's values are a lone adatom's. Other atoms first have to leave theirs.", "simulation": "Our own mean-field rate equations, with 15 sites a nm² and nothing fitted to measurements, ran from the clean face for up to 100 cycles. Residues can go on building up for thousands, so even a growth that isn't marked as still changing may later fall, or stop. By-products never return, one with a metal, Si or B but no C or H leaves no faster than its vapour pressure in that functional allows (where it isn't also a reactant, and the calculated solids and 100 Pa of O2 can make it up; RPBE's is often many powers of ten above the others', and can give false etching), and the face keeps its structure. In a cycle, residues stay on top and block the face, and a solid that their chemical potentials favour is only noted. The precursor was also run by itself, on the steps that all its cycles on this face share, and once more with its metal's carbides, nitrides, oxides and phosphides free to grow and one atomic layer of the film within reach. Any carbon of its own can also become graphite, with no barrier, in a third such run, and in no other. In those three its own O, and its N except on a nitride, are crowded as its other fragments are. No other solid has a surface of its own, so the model can miss the growth of an oxide that ends a real window. The cycles ended sooner only where they repeated exactly, or were very slow to integrate. Any others are marked as still changing if their deposit varied by over 5% plus 0.005 atoms a nm² in the last 30, unless they swing. A swing's mean can depend on the time steps. The metal and each calculated compound of the film's two elements can grow, with no barrier to nucleation or to mixing, though a bare metal atom reaches a compound only through its pure solid, and one atomic layer of the earlier film can react in each cycle, or in the whole of a reactant's run by itself. Many windows rest on that depth. Si or B that nothing takes up stays adsorbed, so its dose limits itself by assumption. Bare foreign adatoms that are under 1e-20 a site name no solid, unless the face also holds islands of them, or bare carbon chains.", "crowding": "A fragment's binding weakens as in DFT's layers of it, or of one with the same two or more atoms other than H, and steeply beyond the densest, which a small cell can make too sharp for a large ligand. Any other, and NH3, is raised by the layer's spreading pressure times its van der Waals footprint, and if it's volatile by at most its binding. Any attraction in DFT's layers is left out, unless single atoms gather into islands. A gas with a calculated vapour pressure counts as volatile above 1e-4 Pa, a sharp switch that can itself start or stop the growth. Only this cycle's own layers lend their curves, so another cycle on this face may crowd the same fragment differently. A molecule that may lie on top of the layer takes almost no room, so one that evaporates slowly can pile up past a layer. A metal complex's saddle is raised as its reactants are, and any other by the mean of its two sides. There are no hydrogen bonds between unlike species, so NH3 and H2O are hindered too much. In 5678 of our rev-vdW-DF2 calculations of a fragment or a saddle in a layer of another, made after this rule was chosen, the mean rise was 0.52 eV, and 0.80 eV by this rule, whose mean error was 0.50 eV (77% of the rises' mean size). 40% of those layers were of O, CO, Cl or F, and 75% on pure metals. A full layer can jam, since a step's products need their whole size in it, which can give a false lack of growth. Growth can be very sensitive to those sizes: making one residue 7% smaller cut one cycle's a hundredfold, and giving fragments that differ only in H their own sizes, in place of one, moved some onsets by over 200 K, in several functionals alike. The model also assumes that H crowds only H, that bare metal atoms crowd only each other, that a co-reactant's own O, N, halogen, Si, B, Al or Zn species crowd only each other (but for O beside a halide or oxide precursor), and that all the rest crowd each other. In DFT's layers those groups do crowd each other. The assumption stands in for a real layer's defects and for reactions on top of it, so the groups' amounts can add up to more than a real face holds. One further run has a single group. Where a layer was calculated in two cells, and its lone fragment binds more strongly in the wider one than in the narrower, that gain is left out, as is any smaller repulsion."}, "checks_against_measurements": ["This model missed our pass mark against published processes (70% of each outcome right, and temperatures within 50 K, better than guessing their median and 75% in order). So did an earlier version, whose cases guided its changes. It ran at its own doses, on flat faces, and is fitted to no case, but wasn't built blind to any. Growth counted, self-limited or not, at any temperature that the paper tried, unless one foreign solid stayed favoured. The figures are rev-vdW-DF2's. Its new cases are too few for a pass. Of 6 processes that grew the metal, it grew it in 3, but all of those are just old cases with one more dose. In 6 that grew an oxide or a nitride, it grew no metal, but nothing else either. For 7 precursors, its temperatures of decomposition were a mean 219 K from the published ones (42% of the absolute temperature; +162 K with its sign), or 120 K (23%; +40 K) if their carbon can become graphite, against 85 K for guessing their median. Many of the published ones are only upper bounds, and one is disputed. On the old cases, which are no test of the changes, it grew the metal in 19 of the 24 that did (RPBE in 4, and rev-vdW-DF2 in 2 if every adsorbate crowds every other), and wrongly in 3 of the 11 that didn't. It was off by 78 K (16%; +58 K) in 18 lowest reported temperatures of growth, against 47 K for guessing, and by 267 K (50%; +255 K) in 8 of decomposition, or 126 K (24%; +37 K) with graphite, against 86 K. Temperatures outside 50 to 650 °C count as those ends, and without graphite 9 of the 15 precursors didn't decompose below 650 °C. Most of the processes that grew the metal burn the ligands of Ru, Rh or Ir, and none confirms the model's growth from a chloride, or of a silicide or an aluminide.", "The model also missed our pass mark on published processes for Co, Cu, Ni, Pt, W and four nitrides, with no silicide or aluminide among them. They were listed beforehand, but the model was then changed after runs on closely related cycles, and a few weren't calculated. In rev-vdW-DF2 it grew the metal in 13 of 15 that did (7 if every adsorbate crowds every other, and 4 in RPBE), though two of those were only a Cu precursor's own decomposition. The count stayed at 13 until more of nitrogen's steps were added, which made it 14, but that came after these results had been seen, so the gain is no test. It grew the metal in just 2 of 12 more that had been set aside as poorer tests. It grew a conducting nitride in 2 of 10 that did, and only from 450 °C. Of 28 that gave an oxide, another nitride or nothing, it wrongly grew the conductor in 11 (4 with that crowding), and nothing in 14. With O₂ or O₃ as the only co-reactant, all 12 processes of Co, Cu, Ni and W really gave oxides, but it gave the metal in 7. It was off by a mean 122 K (23% of the absolute temperature; +89 K with its sign) in 11 lowest reported temperatures of growth, most of all on the nitrides, against 79 K for guessing their median. In 11 temperatures of decomposition, many only bounds and none on Cu or Ni, it was off by 264 K (51%; +264 K), or 135 K (26%; +84 K) with graphite, against 66 K. Those figures count as 650 °C the 2 that didn't grow below that, and the 7 that didn't decompose (1 with graphite).", "Against the tabulated enthalpies of 26 whole reactions of 12 precursors (halides, carbonyls and RuO₄), for each molecule of precursor, the mean absolute error was 1.57 eV (47% of the mean size) in rev-vdW-DF2, 1.59 (47%) in r²SCAN+rVV10, 1.94 (57%) in optB88-vdW and 1.76 (52%) in RPBE. Every one was too far uphill in every method, so the methods' spread doesn't show this error. VASP repeated three of them in all but RPBE, and was a further 0.05 to 0.36 eV uphill (2% to 13% of the error). In rev-vdW-DF2, 93 differences between them of over 0.3 eV (5.1 on average) were 15% off, and 95% had the right sign. So rev-vdW-DF2 missed our pass mark (0.5 eV and 15%). For 3 that burn two precursors' ligands, the mean absolute error was 5.53 eV (8.9% of the mean size) in rev-vdW-DF2, 4.46 (7.1%) in r²SCAN+rVV10, 5.67 (9.1%) in optB88-vdW and 4.88 (7.8%) in RPBE. So rev-vdW-DF2 missed our pass mark (the same).", "Against 15 barriers of small molecules on Ru, Rh, Ir and NiAl, derived from measurements (three are those of functionals that match molecular beams, one of them RPBE), the mean absolute error was 0.41 eV (46% of the mean size) in rev-vdW-DF2, 0.50 (55%) in r²SCAN+rVV10, 0.35 (39%) in optB88-vdW and 0.16 (18%) in RPBE. On average rev-vdW-DF2 put the 7 from the gas 0.56 eV (77%) too low, the 5 splittings on the surface 0.29 eV (31%) too low and the 3 recombinations 0.28 eV (22%) too high. In rev-vdW-DF2, 29 differences between them of over 0.2 eV (0.87 on average) were 58% off, and 86% had the right sign. So rev-vdW-DF2 missed our pass mark (0.2 eV and 25%, with differences under 50% off and 85% right in sign). RPBE met it. Trends between faces are barely tested. No measured case had a halogen, a precursor or a large ligand, or was on Mo or a silicide.", "Against 9 binding energies of H, O and small molecules on Ru, Rh and Ir, derived from measurements, the mean absolute error was 0.33 eV (29% of the mean size) in rev-vdW-DF2, 0.49 (43%) in r²SCAN+rVV10, 0.33 (29%) in optB88-vdW and 0.29 (25%) in RPBE. In rev-vdW-DF2, all of them were too strong. RPBE's error is mostly that of NH₃ and two alkanes, which it binds too weakly or not at all. In rev-vdW-DF2, 7 differences between them of over 0.2 eV (0.61 on average) were 25% off, and 100% had the right sign. So rev-vdW-DF2 missed our pass mark (0.2 eV and 25%, with differences under 50% off and 85% right in sign). Trends between faces are barely tested. No measured case had a halogen, a precursor or a large ligand, or was on Mo or a compound."], "this_network": {"fragments": 54, "steps": {"with a saddle": 64, "with no saddle on their lowest proposed path": 4}, "layers": 11}, "how_steps_are_given": "Each functional's list is the reaction energy and the barrier (electronic, in eV), and log10 of the rate constant per second at 200, 300 and 400 °C. All are for the bare face, and count from reactants that lie apart, so crowding changes them. A rate is the constant times each reactant's coverage, and a landing's is for one site at its dose's pressure. The bonds and the prefactor are rev-vdW-DF2's, and the prefactor goes with the electronic barrier at 300 °C. The lists of fastest steps rank only scissions, chosen transfers and desorption, and not additions or most other reverse steps, which may be faster.", "cycle": {"simulation": "rev-vdW-DF2's at 400 °C", "outcome": "no growth of Ti5Si3, with solid SiC favoured", "route": "A closed route for one unit of film, which doesn't run at any useful rate. It's pieced together from the commonest steps in any of that simulation's cycles, with a preference for taking up a co-reactant and for ordinary by-products.", "net": {"reaction": "5 Ti(C6H6)2(g) + 3 SiH3CH3(g) → Ti5Si3(s) + 10 C6H6(g) + 3/2 C2H4(g) + 6 H2(g)", "electronic energy, and free energy at 200, 300 and 400 °C with each gas at 1 bar, in eV": {"rev-vdW-DF2": [-3.43, -9.33, -10.47, -11.62], "r²SCAN+rVV10": [-2.92, -8.81, -9.96, -11.11], "optB88-vdW": [-3.33, -9.22, -10.37, -11.52], "RPBE": [-5.61, -11.5, -12.65, -13.8]}, "agreement": "The functionals agree on the sign at 300 °C, where they differ by up to 2.69 eV, or 25% of its mean size.", "by_other_methods": {"about": "Enthalpy at 298 K, partly from measurement. The gases and the solid's free atoms are in each method, in Gaussians, with rev-vdW-DF2's vibrations. The atoms condense by their elements' measured enthalpies of sublimation (CRC Handbook, 2000), and a compound forms from its elements in rev-vdW-DF2. It has no spin–orbit coupling, whose lowering of a heavy atom would put deposition further downhill. No rate or simulation uses it. Against the tabulated enthalpies of 12 reductions of gaseous halides and oxides by H₂, the mean absolute error was 0.46 eV (20% of the mean size) in ωB97M-V, 0.55 (23%) in ωB97M(2) and 0.35 (15%) in CCSD(T). So ωB97M-V missed our pass mark (0.5 eV and 15%). On the 26 reactions by which the slabs' methods were checked, the mean absolute error was 0.72 eV (21% of the mean size) in ωB97M-V, 0.85 (25%) in ωB97M(2) and 0.32 (9.4%) in CCSD(T). On the 3 that burn ligands, the mean absolute error was 1.68 eV (2.7% of the mean size) in ωB97M-V, 1.68 (2.7%) in ωB97M(2) and 0.32 (2.1%) in CCSD(T) (on the 1 that gave a value). No scored case had Rh or Ir.", "enthalpy_at_25_°C_eV": {"CCSD(T)": -3.44, "ωB97M-V": -8.07, "ωB97M(2)": -4.16}}}, "doses": [{"dose": "Ti(C6H6)2", "sum": "5 Ti(C6H6)2(g) + 3 Si* → Ti5Si3(s) + 10 C6H6(g)", "steps": [{"step": "Ti(C6H6)2(g) → Ti(C6H6)2*", "times": "5", "rev-vdW-DF2": [-2.57, 0.0, 3.8, 3.7, 3.7], "r²SCAN+rVV10": [-2.69, 0.0, 3.8, 3.7, 3.7], "optB88-vdW": [-2.52, 0.0, 3.8, 3.7, 3.7], "RPBE": [-0.5, 0.0, 3.1, 2.3, 1.7]}, {"step": "Ti(C6H6)2* → Ti(cyclo[CCHCHCHCHCH])(C6H6)* + H*", "times": "5", "rev-vdW-DF2": [-2.62, 0.14, 12.8, 12.8, 12.8], "r²SCAN+rVV10": [-2.72, 0.12, 13.0, 13.0, 13.0], "optB88-vdW": [-2.42, 0.21, 12.0, 12.2, 12.3], "RPBE": [-1.85, 0.33, 10.7, 11.1, 11.4], "bonds_at_the_saddle": "C–H 1.43 Å", "log10_prefactor": 14.0}, {"step": "Ti(cyclo[CCHCHCHCHCH])(C6H6)* → Ti(C6H6)* + cyclo[CCHCHCHCHCH]*", "times": "5", "rev-vdW-DF2": [0.23, 1.46, -3.6, -0.7, 1.4], "r²SCAN+rVV10": [0.27, 1.55, -4.5, -1.5, 0.7], "optB88-vdW": [0.25, 1.33, -2.3, 0.4, 2.3], "RPBE": [0.06, 1.0, 1.3, 3.3, 4.8], "bonds_at_the_saddle": "Ti–C 2.53 Å", "log10_prefactor": 12.1}, {"step": "Ti(C6H6)* → Ti* + C6H6*", "times": "10", "rev-vdW-DF2": [0.37, 0.92, 3.0, 4.7, 5.9], "r²SCAN+rVV10": [0.45, 1.08, 1.2, 3.3, 4.7], "optB88-vdW": [0.41, 0.94, 2.7, 4.5, 5.8], "RPBE": [0.44, 1.05, 1.6, 3.6, 5.0], "bonds_at_the_saddle": "Ti–C 3.10 Å", "log10_prefactor": 12.8}, {"step": "C6H6* → C6H6(g)", "times": "10", "rev-vdW-DF2": [1.93, 1.93, -3.7, -0.1, 2.3], "r²SCAN+rVV10": [2.06, 2.06, -5.0, -1.2, 1.4], "optB88-vdW": [1.8, 1.8, -2.3, 1.0, 3.3], "RPBE": [0.38, 0.38, 12.9, 13.1, 13.1], "log10_prefactor": 16.9}, {"step": "Ti* + cyclo[CCHCHCHCHCH]* → Ti(cyclo[CCHCHCHCHCH])*", "times": "5", "note": "Its lowest proposed path only rose, with no saddle, so the barrier is a lower bound for that path.", "rev-vdW-DF2": [-0.35, 0.69, 6.4, 7.7, 8.6], "r²SCAN+rVV10": [-0.39, 0.68, 6.5, 7.7, 8.6], "optB88-vdW": [-0.33, 0.6, 7.4, 8.5, 9.2], "RPBE": [-0.23, 0.47, 8.8, 9.6, 10.2], "log10_prefactor": 13.7}, {"step": "Ti(cyclo[CCHCHCHCHCH])* + H* → Ti(C6H6)*", "times": "5", "rev-vdW-DF2": [0.8, 1.56, -3.3, -0.2, 1.9], "r²SCAN+rVV10": [0.77, 1.58, -3.5, -0.4, 1.7], "optB88-vdW": [0.66, 1.45, -2.0, 0.8, 2.7], "RPBE": [0.41, 0.97, 3.1, 5.0, 6.4], "bonds_at_the_saddle": "C–H 1.55 Å", "log10_prefactor": 13.5}, {"step": "Ti* → Ti(s)", "times": "5", "reaction_energy_eV": {"rev-vdW-DF2": 0.0, "r²SCAN+rVV10": -0.03, "optB88-vdW": -0.03, "RPBE": 0.03}}, {"step": "5/3 Ti(s) + Si* → 1/3 Ti5Si3(s)", "times": "3", "reaction_energy_eV": {"rev-vdW-DF2": -1.81, "r²SCAN+rVV10": -2.02, "optB88-vdW": -1.73, "RPBE": -1.91}}]}, {"dose": "SiH3CH3", "sum": "3 SiH3CH3(g) → 3/2 C2H4(g) + 6 H2(g) + 3 Si*", "steps": [{"step": "SiH3CH3(g) → SiH3CH3*", "times": "3", "rev-vdW-DF2": [-2.5, 0.0, 5.1, 5.0, 5.0], "r²SCAN+rVV10": [-2.66, 0.0, 5.1, 5.0, 5.0], "optB88-vdW": [-2.37, 0.0, 5.1, 5.0, 5.0], "RPBE": [-1.66, 0.0, 5.1, 5.0, 5.0]}, {"step": "SiH3CH3* → SiH2CH3* + H*", "times": "3", "rev-vdW-DF2": [-1.05, 0.43, 9.0, 9.7, 10.3], "r²SCAN+rVV10": [-1.11, 0.49, 8.3, 9.2, 9.8], "optB88-vdW": [-1.03, 0.43, 8.9, 9.7, 10.2], "RPBE": [-0.86, 0.49, 8.2, 9.1, 9.7], "bonds_at_the_saddle": "Si–H 2.81 Å", "log10_prefactor": 13.5}, {"step": "SiH2CH3* → SiHCH3* + H*", "times": "3", "rev-vdW-DF2": [-0.54, 0.66, 6.1, 7.3, 8.1], "r²SCAN+rVV10": [-0.56, 0.78, 4.9, 6.3, 7.2], "optB88-vdW": [-0.52, 0.69, 5.9, 7.1, 8.0], "RPBE": [-0.44, 0.83, 4.3, 5.8, 6.9], "bonds_at_the_saddle": "Si–H 1.97 Å", "log10_prefactor": 13.1}, {"step": "SiHCH3* → SiCH3* + H*", "times": "3", "rev-vdW-DF2": [-0.84, 0.35, 10.8, 11.4, 11.8], "r²SCAN+rVV10": [-0.88, 0.35, 10.8, 11.4, 11.9], "optB88-vdW": [-0.8, 0.38, 10.4, 11.1, 11.6], "RPBE": [-0.77, 0.2, 12.4, 12.7, 13.0], "bonds_at_the_saddle": "Si–H 2.14 Å", "log10_prefactor": 14.5}, {"step": "SiCH3* → CH3* + Si*", "times": "3", "rev-vdW-DF2": [-0.57, 1.09, 2.1, 4.1, 5.5], "r²SCAN+rVV10": [-0.6, 1.15, 1.5, 3.6, 5.1], "optB88-vdW": [-0.54, 1.03, 2.8, 4.7, 6.0], "RPBE": [-0.33, 1.07, 2.4, 4.3, 5.7], "bonds_at_the_saddle": "C–Si 2.85 Å", "log10_prefactor": 13.7}, {"step": "CH3* → CH2* + H*", "times": "3", "rev-vdW-DF2": [-0.64, 1.09, 3.4, 5.2, 6.5], "r²SCAN+rVV10": [-0.66, 1.12, 3.1, 4.9, 6.2], "optB88-vdW": [-0.59, 1.14, 2.8, 4.7, 6.1], "RPBE": [-0.45, 1.13, 2.9, 4.8, 6.1], "bonds_at_the_saddle": "C–H 1.54 Å", "log10_prefactor": 14.8}, {"step": "2 CH2* → C2H4*", "times": "3/2", "rev-vdW-DF2": [0.51, 1.75, -7.0, -3.7, -1.3], "r²SCAN+rVV10": [0.52, 1.85, -8.0, -4.5, -2.1], "optB88-vdW": [0.42, 1.67, -6.2, -3.0, -0.8], "RPBE": [0.17, 1.54, -4.8, -1.8, 0.2], "bonds_at_the_saddle": "C–C 2.28 Å", "log10_prefactor": 11.7}, {"step": "C2H4* → C2H4(g)", "times": "3/2", "rev-vdW-DF2": [1.95, 1.95, -3.6, 0.0, 2.5], "r²SCAN+rVV10": [2.11, 2.11, -5.4, -1.5, 1.2], "optB88-vdW": [1.86, 1.86, -2.7, 0.7, 3.1], "RPBE": [1.07, 1.07, 5.8, 7.7, 9.1], "log10_prefactor": 17.1}, {"step": "2 H* → H2*", "times": "6", "rev-vdW-DF2": [2.3, 2.41, -12.1, -7.6, -4.4], "r²SCAN+rVV10": [2.49, 2.59, -14.1, -9.2, -5.8], "optB88-vdW": [2.28, 2.4, -12.1, -7.5, -4.4], "RPBE": [2.16, 2.29, -10.9, -6.5, -3.5], "bonds_at_the_saddle": "H–H 0.84 Å", "log10_prefactor": 13.6}, {"step": "H2* → H2(g)", "times": "6", "rev-vdW-DF2": [0.38, 0.38, 10.9, 11.4, 11.8], "r²SCAN+rVV10": [0.42, 0.42, 10.5, 11.1, 11.5], "optB88-vdW": [0.36, 0.36, 11.2, 11.7, 12.0], "RPBE": [0.17, 0.17, 13.0, 13.1, 13.1], "log10_prefactor": 14.8}]}]}, "competing_reactions": {"fastest_steps_of_each_reactant_and_ligand": {"Ti(C6H6)2*": [{"step": "Ti(C6H6)2* → Ti(cyclo[CCHCHCHCHCH])(C6H6)* + H*", "values": "as above"}, {"step": "Ti(C6H6)2* → Ti(C6H6)* + C6H6*", "rev-vdW-DF2": [-1.55, 0.71, 6.0, 7.3, 8.1], "r²SCAN+rVV10": [-1.62, 0.72, 5.9, 7.2, 8.1], "optB88-vdW": [-1.43, 0.72, 5.9, 7.2, 8.1], "RPBE": [-1.17, 0.77, 5.4, 6.7, 7.7], "bonds_at_the_saddle": "Ti–C 2.39 Å", "log10_prefactor": 13.5}, {"step": "Ti(C6H6)2* → Ti(C6H6)2(g)", "rev-vdW-DF2": [2.57, 2.57, -8.5, -3.7, -0.4], "r²SCAN+rVV10": [2.69, 2.69, -9.8, -4.8, -1.3], "optB88-vdW": [2.52, 2.52, -7.9, -3.3, 0.0], "RPBE": [0.5, 0.5, 13.0, 13.1, 13.1], "log10_prefactor": 18.9}], "SiH3CH3*": [{"step": "SiH3CH3* → SiH2CH3* + H*", "values": "as above"}, {"step": "SiH3CH3* → SiH3* + CH3*", "rev-vdW-DF2": [-0.6, 1.16, 1.1, 3.2, 4.7], "r²SCAN+rVV10": [-0.6, 1.26, 0.1, 2.3, 4.0], "optB88-vdW": [-0.57, 1.12, 1.5, 3.6, 5.0], "RPBE": [-0.27, 1.29, -0.2, 2.1, 3.8], "bonds_at_the_saddle": "C–Si 3.13 Å", "log10_prefactor": 13.4}, {"step": "SiH3CH3* → SiH3CH3(g)", "rev-vdW-DF2": [2.5, 2.5, -9.1, -4.6, -1.4], "r²SCAN+rVV10": [2.66, 2.66, -10.9, -6.0, -2.6], "optB88-vdW": [2.37, 2.37, -7.8, -3.5, -0.5], "RPBE": [1.66, 1.66, -0.2, 2.8, 4.9], "log10_prefactor": 17.4}], "C6H6*": [{"step": "C6H6* → cyclo[CCHCHCHCHCH]* + H*", "rev-vdW-DF2": [-0.83, 0.98, 4.3, 5.8, 6.9], "r²SCAN+rVV10": [-0.83, 1.08, 3.2, 4.9, 6.1], "optB88-vdW": [-0.74, 1.1, 3.0, 4.7, 6.0], "RPBE": [-0.62, 1.13, 2.6, 4.4, 5.7], "bonds_at_the_saddle": "C–H 1.58 Å", "log10_prefactor": 14.4}, {"step": "C6H6* → C6H6(g)", "values": "as above"}]}, "the_precursor_alone": {"about": "One dose and purge of the precursor on the clean face at 400 °C, in rev-vdW-DF2's simulation.", "gases_given_off_less_taken_up_per_nm2": {"C6H6(g)": 13, "Ti(C6H6)2(g)": -7.5, "H2(g)": 2.2}, "left_on_each_nm2": {"Ti*": 4.2}, "one_of_its_routes": "Ti(C6H6)2(g) → Ti* + 2 C6H6(g)", "steps": [{"step": "Ti(C6H6)2(g) → Ti(C6H6)2*", "values": "as above"}, {"step": "Ti(C6H6)2* → Ti(cyclo[CCHCHCHCHCH])(C6H6)* + H*", "values": "as above"}, {"step": "Ti(cyclo[CCHCHCHCHCH])(C6H6)* → Ti(C6H6)* + cyclo[CCHCHCHCHCH]*", "values": "as above"}, {"step": "Ti(C6H6)* → Ti* + C6H6*", "times": "2", "values": "as above"}, {"step": "C6H6* → C6H6(g)", "times": "2", "values": "as above"}, {"step": "Ti* + cyclo[CCHCHCHCHCH]* → Ti(cyclo[CCHCHCHCHCH])*", "values": "as above"}, {"step": "Ti(cyclo[CCHCHCHCHCH])* + H* → Ti(C6H6)*", "values": "as above"}]}, "by_thermodynamics": {"about": "Each reactant's most favourable overall reaction by itself or with the film, whatever its rate, among the calculated solids and this network's gases, by rev-vdW-DF2's free energy at 300 °C.", "Ti(C6H6)2": {"reaction": "68/5 Ti5Si3(s) + Ti(C6H6)2(g) → 51/5 Ti5Si4(s) + 6 TiH2(s) + 12 TiC(s)", "electronic energy, and free energy at 200, 300 and 400 °C with each gas at 1 bar, in eV": {"rev-vdW-DF2": [-21.65, -20.61, -20.17, -19.71], "r²SCAN+rVV10": [-22.69, -21.65, -21.21, -20.75], "optB88-vdW": [-22.56, -21.52, -21.08, -20.62], "RPBE": [-13.92, -12.88, -12.44, -11.98]}, "agreement": "The functionals agree on the sign at 300 °C, where they differ by up to 8.77 eV, or 47% of its mean size."}, "SiH3CH3": {"reaction": "21/5 Ti5Si3(s) + SiH3CH3(g) → 17/5 Ti5Si4(s) + 3 TiH2(s) + TiC(s)", "electronic energy, and free energy at 200, 300 and 400 °C with each gas at 1 bar, in eV": {"rev-vdW-DF2": [-4.46, -3.33, -3.07, -2.8], "r²SCAN+rVV10": [-4.53, -3.4, -3.13, -2.86], "optB88-vdW": [-4.53, -3.4, -3.14, -2.87], "RPBE": [-2.4, -1.27, -1.0, -0.74]}, "agreement": "The functionals agree on the sign at 300 °C, where they differ by up to 2.14 eV, or 83% of its mean size."}}, "decomposition_in_the_gas": {"method": "Single points in Gaussian bases in our DFT code, on PBE0-D3(BJ) structures, for the single steps that a search with the learned potential OrbMol-v2 found likeliest. Saddles have transition-state theory's rates, and bonds that break without one a ceiling, from rejoining at every collision. The rates are for 10 Pa of the vapour in 100 Pa of N2, and are forward ones alone, so less is lost where the products rejoin. Surfaces, chains and routes of several steps aren't counted, and can be far faster. Against 5 measured rates of silanes' and aluminium alkyls' eliminations at high pressure, the rates were off by a mean factor of 18.1 in ωB97M-V, 19.8 in PBE0-D3(BJ) and 86.0 in r²SCAN-D4. As free-energy barriers, in ωB97M-V, 8 differences between them of over 0.2 eV (0.68 on average) were 29% off, and 100% had the right sign. So ωB97M-V missed our pass mark (tenfold, with differences under 50% off and 85% right in sign). No transition metal's rate was checked, nor the slowing at low pressure. These rates aren't in the simulation.", "Ti(C6H6)2": {"fastest_at_400_°C": "Ti(C6H6)2 → Ti(C6H6) + C6H6", "doubts": ["Some of these results are doubtful; see the notes after them."], "log10 of a ceiling on the calculated channels' forward rate per second at 200, 300 and 400 °C": {"ωB97M-V": [-10.7, -5.3, -1.5], "PBE0-D3(BJ)": [-13.1, -7.3, -3.2], "r²SCAN-D4": [-14.2, -8.2, -4.0], "ωB97M(2)": [-18.5, -11.7, -7.0], "CCSD(T)": [-18.9, -12.1, -7.3]}, "notes_on_the_results": {"doubts": ["The fastest channel, Ti(C6H6)2 → Ti(C6H6) + C6H6, needs a change of spin, so its real rate may be lower by many powers of ten.", "ωB97M-V's energy of Ti(C6H6)2 → Ti(C6H6) + C6H6 is 75 kJ/mol below CCSD(T)'s 360 (both electronic), so the main value is unsure.", "The energy of Ti(C6H6)2 → Ti(C6H6) + C6H6 by ωB97M(2) lies 39 kJ/mol outside the other functionals' 286 to 318 (all electronic). Either side may be wrong."]}}, "SiH3CH3": {"fastest_at_400_°C": "SiH3CH3 → SiHCH3 + H2", "doubts": ["This molecule is one of the check's. At 915 °C and high pressure, ωB97M-V's rate for single molecules is 1.8 times too slow."], "log10 of the calculated channels' forward rate per second at 200, 300 and 400 °C": {"ωB97M-V": [-14.1, -9.2, -5.7], "PBE0-D3(BJ)": [-12.9, -8.2, -4.9], "r²SCAN-D4": [-12.6, -7.9, -4.7], "ωB97M(2)": [-15.1, -10.0, -6.4], "CCSD(T)": [-14.6, -9.5, -6.0]}}}}, "simulated_growth": {"about": "Simulated every 25 °C. Growth is the metal's atoms a nm² in the last cycle, and counts from 0.15. It's unlimited, as in chemical vapour deposition, if it's over 30 or if a dose of the precursor by itself still deposits over a quarter as much after 200 to 1,900 s of it, on the shared steps, which lack any traps or routes that this cycle's add. That deposit may then still be changing, by tenfold or more. What one reactant deposits otherwise is named at about that share, and etching is a net loss of the metal. Such rates assume an endless supply of gas. Self-limited growth needn't be saturated, since the cycle may clear the residues that stop a reactant by itself. A window is where growth is self-limited, the metal's share of the deposit is within 9 at.% of the film's, the precursor doesn't go on depositing with its residues, and no foreign solid is named. One is named only if it's favoured at the end of every dose (in unlimited growth, of the precursor's), among the elements and the incomplete set of compounds, nearly all binary, that were calculated. The face also has to hold over one atom a nm² of each of its foreign elements, even if only in whole ligands, so a solid may be favoured within a window too. Of several, the one that gains most for each of its atoms is named, though another may be more stable. Wherever growth passed those tests as self-limited, up to five cycles were also run with the precursor's dose 100 times as long, and likewise with that of any co-reactant with Al or Zn. The precursor's part of a deposit is its metal, and that co-reactant's is all the rest. Unless that part was then under 4.5 atoms a nm², or under 7.5 times the usual growth, whole runs followed with the dose 10 and 100 times as long, and one that swings gives its mean. A rise from one length to the next is steep if each usual dose's length adds over 0.15 atoms a nm², and over a quarter of the usual growth. Growth doesn't count as self-limited where that part passes 45 atoms a nm² (80 for the precursor on a metal, with a co-reactant of Si or B, or with one of Al or Zn where the precursor alone deposits under 0.15) with or after a steep rise, even if it then levels off. Where the hundredfold dose gave under 45, but over 13.5 and over 22.5 times the usual growth, a dose 1,000 times as long was run too, which counts only if its own rise is steep. All those runs start from the clean face, which a longer dose can poison sooner, so a rise can be missed. The amounts are given up to 400 °C, and not for the further runs. All four functionals put every checked deposition from a halide, a carbonyl or RuO4 too far uphill, by about half of its enthalpy's mean size, so a lack of growth, or etching, may be false even where they agree.", "doubt": "Any metal from the precursor by itself grows at this compound face's rates, though it would soon cover the face, so such growth may be false. The precursor's carbon has no sink in the model's main runs, so any that stays shuts the face, and limits the growth by assumption. A lack of deposition by the precursor alone, or a window's upper end, is therefore no sign that it's stable. In the other limit, if its carbon can also become graphite with no barrier, which may be too easy, the precursor alone still stops up to 650 °C in rev-vdW-DF2. Other residues, or fragments that don't reach bare C, can still shut the face, so that is no sign of stability either. ", "rev-vdW-DF2": {"°C": [100, 150, 200, 250, 300, 350, 400], "Ti in a cycle": [0, 0.0058, 0.022, 0, 0, 0, 0], "Si in a cycle": [0, 0, 0.045, 0, 0, 0], "Ti from the precursor alone, with no sink for its carbon": [0, 0, 0, 0.025, 0, 0, 0], "Ti from the precursor alone, if its residues can form solids, and its carbon graphite, with no barrier": [0, 0, 0, 0.025, 0, 0, 0], "still_changing_in_the_last_cycle": "200 °C", "C left in broken ligands by its first dose": [8.9, 8.9, 8.9, 9.3, 12, 13, 13]}, "r²SCAN+rVV10": {"outcomes": {"50 to 150 °C": "no growth of Ti5Si3", "175 to 200 °C": "no growth of Ti5Si3, with solid TiH2 favoured", "225 °C": "no growth of Ti5Si3, with solid Ti8C5 favoured", "250 °C": "no growth of Ti5Si3, with solid TiC favoured", "275 to 650 °C": "no growth of Ti5Si3, with solid SiC favoured"}, "°C": [100, 150, 200, 250, 300, 350, 400], "Ti in a cycle": [0, 0, 0.02, 0, 0, 0, 0], "Si in a cycle": [0, 0, 0, 0, 0, 0], "Ti from the precursor alone, with no sink for its carbon": [0, 0, 0, 0, 0, 0], "Ti from the precursor alone, if its residues can form solids, and its carbon graphite, with no barrier": [0, 0, 0, 0, 0, 0], "still_changing_in_the_last_cycle": "200 to 225 and 300 °C", "earlier_cycles_that_did_grow_where_the_last_doesn't,_if_ten_or_more": {"250 °C": 30}, "C left in broken ligands by its first dose": [8.9, 8.9, 8.9, 8.9, 9.8, 12, 12]}, "optB88-vdW": {"outcomes": {"50 to 100 °C": "no growth of Ti5Si3", "125 to 175 °C": "no growth of Ti5Si3, with solid TiH2 favoured", "200 to 225 °C": "no growth of Ti5Si3, with solid TiC favoured", "250 to 650 °C": "no growth of Ti5Si3, with solid SiC favoured"}, "°C": [100, 150, 200, 250, 300, 350, 400], "Ti in a cycle": [0, 0.0061, 0, 0, 0, 0, 0], "Si in a cycle": [0, 0, 0.0051, 0.0097, 0, 0, 0], "Ti from the precursor alone, with no sink for its carbon": [0, 0, 0, 0.025, 0, 0, 0], "Ti from the precursor alone, if its residues can form solids, and its carbon graphite, with no barrier": [0, 0, 0, 0.025, 0, 0, 0], "still_changing_in_the_last_cycle": "250 to 275 °C", "earlier_cycles_that_did_grow_where_the_last_doesn't,_if_ten_or_more": {"200 °C": 19}, "C left in broken ligands by its first dose": [8.9, 8.9, 9.1, 11, 12, 12, 13], "at_400_°C_where_the_cycles_give_no_growth": {"left_on_each_nm2": {"cyclo[CCCCHCHCH]*": 1.2}}}, "RPBE": {"outcomes": {"50 °C": "no growth of Ti5Si3", "75 °C": "no growth of Ti5Si3, with solid TiH2 favoured", "100 to 125 °C": "unlimited growth, off the film's composition, with solid TiH2 favoured", "150 to 175 °C": "no growth of Ti5Si3, with solid TiH2 favoured", "200 °C": "no growth of Ti5Si3, with solid Ti8C5 favoured", "225 to 250 °C": "no growth of Ti5Si3", "275 to 650 °C": "no growth of Ti5Si3, with solid SiC favoured"}, "°C": [100, 150, 200, 250, 300, 350, 400], "Ti in a cycle": [0.17, 0.1, 0.0081, 0, 0, 0, 0], "Si in a cycle": [0, 0, 0, 0, 0, 0], "Ti from the precursor alone, with no sink for its carbon": [0.052, 0.55, 0.098, 0.027, 0, 0, 0], "Ti from the precursor alone, if its residues can form solids, and its carbon graphite, with no barrier": [0.052, 0.55, 0.098, 0.027, 0, 0, 0.01], "still_changing_in_the_last_cycle": "150 to 175 and 250 °C", "C left in broken ligands by its first dose": [9.3, 6.5, 6.5, 6.9, 7.6, 8.8, 8.8], "at_75_°C_where_the_cycles_give_no_growth": {"left_on_each_nm2": {"H*": 3.4, "SiH3CH3*": 2.9, "Ti*": 1.4}, "most_limiting_step": "None was confirmed. Making SiH2CH3* → SiHCH3* + H* ten times faster both ways raises the growth a few cycles later from 0.00097 to 0.006, the most of 13 tried that pile up no residue, but that gain fades. Over the last 20 of 200 more cycles the mean growth is 0.019 with that haste, and 0.021 without. No other step was followed so long."}}, "rev-vdW-DF2, if every adsorbate crowds every other": {"50 to 200 °C": "no growth of Ti5Si3, with solid TiH2 favoured", "225 to 300 °C": "no growth of Ti5Si3, with solid TiC favoured", "325 to 350 °C": "self-limited growth, off the film's composition, with solid TiC favoured", "375 to 425 °C": "no growth of Ti5Si3, with solid TiC favoured", "450 to 500 °C": "no growth of Ti5Si3, with solid SiC favoured", "525 to 550 °C": "no growth of Ti5Si3, with solid SiC favoured; the precursor by itself deposits more if its residues can form Ti8C5", "575 °C": "no growth of Ti5Si3; the precursor by itself deposits more if its residues can form Ti8C5", "600 to 625 °C": "no growth of Ti5Si3, with solid SiC favoured; the precursor by itself deposits more if its residues can form Ti8C5", "650 °C": "no growth of Ti5Si3, with solid SiC favoured"}}, "one_simulated_cycle": {"about": "Cycle 100 of rev-vdW-DF2's simulation at 400 °C, on each nm². Only the largest amounts are given.", "doses": [{"dose": "Ti(C6H6)2", "gases_given_off_less_taken_up": {}, "left_after_its_purge": {"Si*": 17, "C*": 2.2, "H*": 2.1, "cyclo[CCCCHCHCH]*": 1.1, "CHCHCC*": 0.56, "C2*": 0.41}, "change_in_solids": {}}, {"dose": "SiH3CH3", "gases_given_off_less_taken_up": {}, "left_after_its_purge": {"Si*": 17, "C*": 2.2, "H*": 2.1, "cyclo[CCCCHCHCH]*": 1.1, "CHCHCC*": 0.56, "C2*": 0.41}, "change_in_solids": {}}]}, "simulated_window_up_to_400_°C": {"rev-vdW-DF2": "none", "r²SCAN+rVV10": "none", "optB88-vdW": "none", "RPBE": "none", "agreement": "No functional has one.", "rev-vdW-DF2, if every adsorbate crowds every other": "none"}}